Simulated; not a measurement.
{"formula": "AgAlSe2", "space_group": "I-42d", "property": "relaxed structure and ground state", "method": {"name": "optB88-vdW", "program": "VASP 6.6.1", "in_general": "The crystal is relaxed with density functional theory in VASP, a plane-wave PAW code, using optB88-vdW, a nonlocal van der Waals functional, with spin. DFT starts from a learned potential's guess (PET-MAD or PET-OMat) where that lies near the starting structure, and from the starting structure too where the guess goes far. A few collinear magnetic orders are tried wherever a moment survives, and the relaxation keeps the starting symmetry unless such an order lowers it. All this is at 0 K, for perfectly ordered crystals, without zero-point energy, spin–orbit coupling or a Hubbard U. VASP gives the energies, forces and stresses, and our own optimiser moves the atoms and the cell, with the stress corrected for the finite cutoff."}, "structure": {"cell": {"a": 6.035, "c": 11.018}, "sites": [["Ag", "4a", 0, 0, 0], ["Al", "4b", 0, 0, 0.5], ["Se", "8d", 0.2859, 0.25, 0.125]], "relaxed_in": "optB88-vdW", "starting_structure": "a measured one from the Crystallography Open Database", "before_relaxation": {"space_group": "I-42d", "cell": {"a": 5.956, "c": 10.75}, "sites": [["Ag", "4a", 0, 0, 0], ["Al", "4b", 0, 0, 0.5], ["Se", "8d", 0.27, 0.25, 0.125]]}}, "values": {"volume_Å3_per_atom": 25.08, "density_g_per_cm3": 4.85, "formation_energy_eV_per_atom": -0.65, "band_gap_eV": 1.07, "least_direct_gap_eV": 1.07, "magnetic_order": "none"}, "measured": ["Measured at an unlisted temperature: a = 5.956 Å and c = 10.750 Å (Hahn et al., Zeitschrift für anorganische und allgemeine Chemie, 1953; COD 1509160). The relaxed volume is 5.2% larger. In the measured cell, the relaxed fractional coordinates put every atom within 0.10 Å of its measured place."], "notes_on_the_results": {"notes": ["Relaxed AgAlSe₂: space group I-42d, 8 atoms in the primitive cell, 25.08 Å³ per atom, 4.85 g/cm³", "Neighbours: Ag has 4 Se at 2.67 Å [AgSe₄ tetrahedron, angles 105 to 118°]. Al has 4 Se at 2.42 Å [AlSe₄ tetrahedron]. Se has 2 Al at 2.42 Å (115° apart) and 2 Ag at 2.67 Å.", "Formation energy: −0.650 eV per atom, from fcc Ag (space group Fm-3m), fcc Al (space group Fm-3m) and trigonal Se (space group P3_121).", "Magnetism: no moments survive from a start with parallel spins.", "Band gap (optB88-vdW): 1.07 eV, direct, at Γ."]}, "run_times": {"this_calculation": ["VASP, optB88-vdW single point, 2 runs (8 atoms): 34 s (3×3×3 k-mesh, spin-polarised, light settings) and 36 s (5×5×5 k-mesh) on 16 vCPUs.", "The learned potential PET-OMat, finite-difference Hessian to precondition DFT's relaxation (8 atoms): 11 s on 4 vCPUs (Intel Xeon).", "VASP, optB88-vdW relaxation (8 atoms, 3×3×3 k-mesh, 3 steps): 63 s on 16 vCPUs (Intel Xeon).", "VASP, optB88-vdW single point with band energies (8 atoms, 75 k-points, bands at 52 k-points): 67 s on 16 vCPUs (AMD EPYC).", "Together these used 54 vCPU-minutes."]}}